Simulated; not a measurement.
{"formula": "V4CoPt5", "space_group": "Pmmm", "property": "plasma frequency and Fermi velocity", "method": {"name": "r²SCAN", "program": "The DFT code and BoltzTraP2 26.3.1", "known_error": "In our tests on 28 metals, its plasma frequencies missed the measured ones by 13% in the median and were mostly too high, most of all in the magnets Fe and FeSn, at 1.7 and 2.6 times the measured."}, "notes": ["BoltzTraP2 interpolated the bands from 2477 irreducible k-points. The sums over the Fermi surface are at 300 K, without spin–orbit coupling. The plasma frequency is Drude's, unscreened. All electrons are taken to have one mean free path λ, which isn't calculated. Correlations that make electrons heavier are left out.", "These are the figures of the magnetic order that is given, and can change much with that order.", "The remaining notes are on the crystal's structure and ground state.", "r²SCAN puts the magnetic metals Cr, Fe and Co too low in energy beside many of their compounds, so one that has been made can seem unstable, most of all where that element is among its competing phases.", "r²SCAN can give a metal moments that are too large, or that the real one lacks, and can choose the wrong order."], "caution": "The crystal's structure or ground state is in some doubt; see the notes after the results.", "values": {"plasma_frequency_eV": 2.93, "rms_fermi_velocity_1e5_m_per_s": 2.54, "resistivity_times_mean_free_path_1e-16_ohm_m2": 17.3, "lowest_plasma_frequency_eV": 2.45, "highest_plasma_frequency_eV": 3.17, "resistivity_times_mean_free_path_along_best_axis_1e-16_ohm_m2": 13.4, "resistivity_times_mean_free_path_along_worst_axis_1e-16_ohm_m2": 27.9}, "structure": {"cell": {"a": 2.702, "b": 3.846, "c": 13.533}, "sites": [["V", "2q", 0, 0, 0.1966], ["V", "2q", 0, 0, 0.3982], ["Co", "1a", 0, 0, 0], ["Pt", "1h", 0.5, 0.5, 0.5], ["Pt", "2t", 0.5, 0.5, 0.0981], ["Pt", "2t", 0.5, 0.5, 0.2992]], "relaxed_in": "r²SCAN", "starting_structure": "a calculated one from the Alexandria database"}, "ground_state": {"method": "r²SCAN", "program": "dft", "energy_above_hull_meV_per_atom": 58, "magnetic_order": "antiferromagnetic", "kind_of_order_is_decided_in_this_method": false}, "notes_on_the_results": {"notes": ["The plasma frequency is 3.17 eV along a, 3.13 along b and 2.45 along c, with a root mean square of 2.93. On their own k-mesh, these sums have 0.72 states per eV and atom at the Fermi level.", "The resistivity times λ is 13.4 × 10⁻¹⁶ Ω m² along a, 15.9 along b and 27.9 along c, with a harmonic mean of 17.3.", "The remaining notes are on the crystal's structure and ground state.", "The magnetic order is undecided, since the lowest states are too close to rank with confidence."]}, "run_times": {"this_property": ["r²SCAN single point with band energies, 17 runs (20 atoms, 512 k-points, spin-polarised): from 65 s (bands at 306 k-points) to 6.2 min (bands at 307 k-points) on 16 vCPUs, summing to 51 min.", "BoltzTraP2, band interpolation and Boltzmann transport, 5 runs (20 atoms, 26 bands): from 4 s (60 irreducible k-points) to 42 s (2,477 irreducible k-points) on 4 vCPUs (AMD EPYC), summing to 65 s.", "Together these used 14 vCPU-hours."]}}